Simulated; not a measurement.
{"material": "amorphous SiO₂/largely crystalline HfO₂ with an oxide layer of 50% Gd and 50% Sm", "family": "dipole layers between amorphous silica and largely crystalline hafnia", "design": {"dopant": "Sm", "codopant": "Gd", "share": 50}, "added_cations_1e14_per_cm2": {"Gd": 3.63, "Sm": 3.63}, "method": "Learned potentials made this structure. NEP89 quenched the two films, and PET-MAD relaxed them, and then, with every mass set to 25 u, melted the middle of the stack at 5000 K, held it at 3200 K for 4.5 ps, cooled it to 1400 K in 9 ps and then to 100 K, and relaxed it. r²SCAN in VASP at 420 eV (PAW, Γ point, dipole correction) then relaxed it for up to 12 steps, towards 0.12 eV/Å. Atoms tagged 0 stayed where the potentials put them, and those tagged 2 moved as one body. A threshold shift is the vacuum step of a blank, which is the same stack with a layer of HfO₂, less this stack's. The learned potential is poor for open 4f shells, so it melted Y in place of Gd, and only the DFT relaxation tells the two apart. There Gd is trivalent, with its 4f electrons held in the core, so their levels are left out of the gap. The learned potential is poor for open 4f shells, so it melted Y in place of Sm, and only the DFT relaxation tells the two apart. There Sm is trivalent, with its 4f electrons held in the core, so their levels are left out of the gap. Our DFT code has no PAW file of Eu, Gd or Yb with 4f in the core, so VASP calculated these cells. The undoped ones are our DFT code's.", "check_against_measurements": "This method missed its check: for six elements, differences between mean shifts were 0.32 V off, where 0.25 was allowed and predicting no change gives 0.44. That supports a large change's direction, and not its size. The other quantities are unchecked. Measured with Gd alone, in other stacks: about −0.35 V from a cap of unknown dose, though +0.11 V without the gate's silicon overlayer (Caraveo-Frescas et al., Applied Physics Letters, 2012). No measured shift was compared for Sm.", "limits": "There is no silicon channel, gate metal or fixed charge, and the layer was put at the interface by hand. The potentials have no explicit long-range electrostatics. PET-MAD's energies favour large dipoles more than r²SCAN's do, so it probably exaggerates differences between layers. The slab's free faces can set its gap. The melt's height is fixed by an assumed volume for each oxide, which the added thickness mostly repeats.", "note": "This is one small glass. Its step scatters from glass to glass by 0.6 to 1.2 V, depending on the layer, so only the mean of many is a prediction. A state's shares are of its weight inside VASP's PAW spheres, and another division would give other shares.", "caution": "Some of these results are doubtful; see the notes after them.", "zero_of_the_shifts": "The blank only adds HfO₂ to HfO₂, which should shift nothing, yet its vacuum step lies 0.26 ± 0.05 V from that of the stack with no layer, for an unknown cause. So the zero of these shifts is unsure by about that much, and those from the blank were mostly more negative than the measured ones.", "threshold_shift_of_all_cells_V": {"mean": -0.564, "standard_error": 0.083, "cells": 127, "mean_from_the_stack_with_no_layer": -0.296}, "r2SCAN": {"vacuum_step_hafnia_less_silica_eV": -0.878, "slab_gap_eV": 3.959, "highest_filled_state_shares": {"O": 0.9, "Si": 0.0, "Hf": 0.05, "Sm": 0.01, "Gd": 0.03}, "lowest_empty_state_shares": {"O": 0.27, "Si": 0.02, "Hf": 0.07, "Sm": 0.19, "Gd": 0.44}, "threshold_shift_V": -0.09, "largest_force_left_eV_per_angstrom": 0.555, "dopants": {"Gd": {"effective_coordination_number": 5.12, "oxygen_bond_angstrom": 2.263, "share_of_its_oxygens_on_Si": 0.33, "share_of_its_oxygens_on_Hf": 0.71}, "Sm": {"effective_coordination_number": 4.46, "oxygen_bond_angstrom": 2.252, "share_of_its_oxygens_on_Si": 0.68, "share_of_its_oxygens_on_Hf": 0.42}}, "Si_O_Si_bridges": 40, "oxygens_on_one_Si": 16, "O_O_bonds": 0}, "structure_from_the_learned_potentials": {"cell_angstrom": [10.5, 10.5, 29.0], "elements": "O O O Si O O Si O O Si Si Si O O Si Si O Si O Si O Si Si Si O O Si O Si O O O Si Si O O Si O O Si O O Si O O O O O O O O O O Si O Si Si O O Si O O O O O O O O Si O O O O Hf Hf O O O O O O O O Hf Hf O O Hf O O O Hf O O O O Hf Hf O O O O Hf O Hf O O O Hf O Hf Hf O O O O O Hf Hf Hf O O O Hf Hf O O Hf O Hf O O O Hf O Hf O O O O Hf O Hf O Sm Gd Sm O Gd O O Sm O O O O O Gd O O Gd Sm O O", "tags": "01101111001111000100001000001101110101111011110100001100111001111000101021211221222121121211111111222211122221221211122112212211122222112112221111111111111111111111", "positions_angstrom": [[9.99, 1.163, 5.24], [6.394, 1.384, 10.54], [4.692, 7.856, 14.415], [6.334, 0.602, 7.03], [10.5, 8.49, 9.191], [7.772, 5.298, 12.257], [8.308, 3.854, 11.719], [2.356, 10.27, 13.641], [8.33, 4.993, 7.732], [7.31, 4.896, 8.996], [10.409, 1.743, 9.111], [4.095, 8.679, 9.619], [1.372, 9.313, 11.307], [0.565, 2.831, 10.1], [10.016, 8.405, 7.62], [2.273, 7.023, 6.85], [2.165, 5.665, 5.952], [7.72, 6.666, 11.369], [5.89, 4.426, 8.316], [10.462, 2.546, 6.029], [2.137, 4.033, 8.021], [7.879, 7.685, 5.806], [3.558, 3.658, 11.579], [8.198, 4.75, 6.116], [9.816, 9.944, 7.12], [5.176, 10.099, 6.478], [4.969, 8.501, 6.7], [7.59, 0.715, 6.011], [5.063, 0.822, 11.274], [7.207, 6.301, 9.854], [8.616, 7.689, 7.244], [4.076, 2.108, 11.393], [0.665, 2.821, 11.712], [1.223, 9.48, 9.672], [2.608, 6.528, 8.375], [7.967, 3.896, 10.114], [9.007, 10.452, 5.794], [2.042, 3.497, 12.205], [3.479, 4.463, 10.16], [7.59, 0.56, 9.802], [2.158, 0.171, 18.244], [3.49, 7.952, 6.255], [1.228, 7.086, 15.567], [9.129, 7.402, 11.59], [8.872, 1.489, 9.49], [4.741, 5.84, 19.515], [8.546, 9.016, 5.043], [9.898, 3.752, 12.164], [6.987, 0.029, 8.395], [0.841, 7.789, 6.899], [8.214, 6.169, 5.273], [1.482, 3.083, 5.668], [3.955, 7.581, 10.796], [4.397, 7.452, 16.0], [6.249, 7.796, 5.962], [5.566, 3.624, 6.917], [2.292, 5.159, 9.25], [4.458, 4.543, 12.58], [0.86, 0.467, 9.301], [2.477, 4.132, 6.436], [10.492, 2.224, 7.612], [7.578, 2.745, 12.558], [8.069, 9.895, 10.755], [4.57, 10.073, 10.371], [0.501, 8.427, 16.228], [5.664, 2.043, 7.23], [4.088, 3.887, 6.289], [4.992, 8.235, 8.288], [1.042, 10.27, 12.717], [6.736, 4.058, 5.869], [1.196, 5.674, 10.325], [9.41, 3.754, 5.686], [3.455, 0.394, 21.943], [8.845, 0.458, 19.812], [2.042, 5.651, 22.428], [5.122, 1.391, 15.799], [2.238, 9.141, 20.307], [8.663, 2.152, 23.908], [8.665, 9.148, 23.909], [2.256, 5.608, 20.313], [0.927, 0.401, 22.143], [6.178, 3.902, 22.143], [0.605, 9.152, 23.955], [6.363, 5.496, 18.162], [9.959, 0.4, 23.535], [4.726, 8.898, 19.524], [2.051, 7.364, 18.459], [2.043, 9.15, 22.429], [7.682, 9.284, 16.602], [8.664, 5.652, 23.91], [7.447, 9.291, 20.128], [8.788, 3.8, 19.835], [7.602, 2.132, 20.386], [10.076, 4.033, 18.18], [7.468, 5.572, 20.182], [4.967, 3.629, 18.285], [3.493, 7.371, 19.863], [6.048, 2.143, 17.503], [8.706, 7.395, 21.951], [3.413, 9.148, 23.901], [8.707, 0.396, 21.952], [0.604, 2.152, 23.956], [0.824, 9.07, 18.516], [10.225, 2.029, 16.238], [0.83, 5.643, 18.609], [6.179, 0.403, 22.143], [3.453, 3.898, 21.945], [0.925, 3.901, 22.14], [4.706, 7.401, 23.53], [7.197, 7.43, 18.398], [7.295, 9.152, 22.436], [2.041, 2.152, 22.428], [7.532, 0.748, 18.092], [5.852, 2.151, 23.956], [4.776, 8.902, 16.713], [7.494, 3.728, 18.189], [9.99, 5.632, 20.121], [4.706, 0.4, 23.529], [9.959, 3.9, 23.534], [8.732, 0.629, 16.289], [2.78, 2.13, 20.13], [0.928, 7.4, 22.142], [6.18, 7.402, 22.145], [3.538, 4.034, 19.687], [4.706, 3.9, 23.529], [5.853, 5.65, 23.957], [7.785, 5.664, 16.476], [6.316, 9.387, 18.227], [5.102, 0.7, 18.591], [7.293, 2.152, 22.435], [3.411, 2.149, 23.899], [3.413, 5.652, 23.9], [0.606, 5.65, 23.955], [9.958, 7.4, 23.534], [10.099, 2.073, 19.849], [8.696, 7.379, 19.898], [3.455, 7.396, 21.944], [7.574, 2.365, 15.997], [10.011, 9.165, 20.079], [8.704, 3.899, 21.952], [7.294, 5.652, 22.437], [5.853, 9.153, 23.956], [3.508, 0.222, 19.735], [9.974, 0.052, 17.953], [8.221, 9.323, 12.701], [6.568, 1.834, 14.076], [0.698, 7.091, 11.858], [0.584, 1.276, 12.252], [0.927, 2.095, 18.124], [8.029, 0.27, 14.402], [10.303, 9.409, 13.245], [9.136, 4.006, 16.284], [2.146, 4.051, 18.286], [6.683, 7.622, 12.17], [0.4, 5.846, 16.359], [2.627, 9.094, 9.01], [1.087, 6.856, 13.97], [4.764, 6.687, 12.523], [5.155, 6.249, 16.718], [5.365, 0.33, 12.848], [8.837, 7.501, 16.535], [4.17, 10.124, 14.72], [9.96, 7.365, 18.338], [2.806, 7.132, 15.952]]}, "structure_after_r2SCAN": {"cell_angstrom": [10.5, 10.5, 29.0], "elements": "O O O Si O O Si O O Si Si Si O O Si Si O Si O Si O Si Si Si O O Si O Si O O O Si Si O O Si O O Si O O Si O O O O O O O O O O Si O Si Si O O Si O O O O O O O O Si O O O O Hf Hf O O O O O O O O Hf Hf O O Hf O O O Hf O O O O Hf Hf O O O O Hf O Hf O O O Hf O Hf Hf O O O O O Hf Hf Hf O O O Hf Hf O O Hf O Hf O O O Hf O Hf O O O O Hf O Hf O Sm Gd Sm O Gd O O Sm O O O O O Gd O O Gd Sm O O", "tags": "01101111001111000100001000001101110101111011110100001100111001111000101021211221222121121211111111222211122221221211122112212211122222112112221111111111111111111111", "positions_angstrom": [[9.99, 1.163, 5.24], [6.322, 1.441, 10.554], [4.12, 7.246, 13.979], [6.334, 0.602, 7.03], [10.488, 8.497, 9.195], [7.525, 5.43, 12.24], [8.197, 3.977, 11.856], [2.023, 10.33, 13.658], [8.33, 4.993, 7.732], [7.31, 4.896, 8.996], [10.315, 1.819, 9.114], [3.998, 8.646, 9.534], [1.269, 9.453, 11.287], [0.475, 2.904, 10.091], [10.016, 8.405, 7.62], [2.273, 7.023, 6.85], [2.165, 5.665, 5.952], [7.519, 6.742, 11.248], [5.89, 4.426, 8.316], [10.462, 2.546, 6.029], [2.137, 4.033, 8.021], [7.879, 7.685, 5.806], [3.45, 3.481, 11.412], [8.198, 4.75, 6.116], [9.816, 9.944, 7.12], [5.176, 10.099, 6.478], [4.969, 8.501, 6.7], [7.59, 0.715, 6.011], [4.847, 0.854, 10.976], [7.028, 6.307, 9.758], [8.616, 7.689, 7.244], [3.761, 2.039, 10.724], [0.536, 2.908, 11.698], [1.161, 9.566, 9.657], [2.608, 6.528, 8.375], [7.85, 3.944, 10.238], [9.007, 10.452, 5.794], [1.99, 3.456, 12.15], [3.424, 4.694, 10.287], [7.543, 0.658, 9.773], [1.328, -0.367, 17.755], [3.49, 7.952, 6.255], [0.475, 6.734, 15.223], [8.921, 7.444, 11.332], [8.755, 1.659, 9.427], [3.847, 5.367, 19.028], [8.546, 9.016, 5.043], [9.826, 3.92, 12.14], [6.987, 0.029, 8.395], [0.841, 7.789, 6.899], [8.214, 6.169, 5.273], [1.482, 3.083, 5.668], [3.758, 7.567, 10.702], [3.671, 6.94, 15.55], [6.249, 7.796, 5.962], [5.566, 3.624, 6.917], [2.216, 5.176, 9.216], [4.595, 3.921, 12.482], [0.73, 0.526, 9.304], [2.477, 4.132, 6.436], [10.492, 2.224, 7.612], [7.641, 3.04, 13.039], [8.113, 9.996, 10.647], [4.605, 10.027, 10.135], [-0.315, 8.019, 15.888], [5.664, 2.043, 7.23], [4.088, 3.887, 6.289], [4.992, 8.235, 8.288], [0.774, 10.364, 12.676], [6.736, 4.058, 5.869], [0.992, 5.581, 10.15], [9.41, 3.754, 5.686], [2.567, -0.11, 21.427], [8.014, -0.033, 19.348], [1.155, 5.147, 21.912], [4.514, 1.15, 15.509], [1.365, 8.636, 19.811], [7.776, 1.649, 23.392], [7.778, 8.644, 23.393], [1.36, 5.127, 19.818], [0.04, -0.102, 21.627], [5.291, 3.399, 21.627], [-0.282, 8.648, 23.439], [5.489, 5.034, 17.761], [9.072, -0.103, 23.019], [3.848, 8.392, 19.012], [1.165, 6.862, 17.96], [1.156, 8.647, 21.912], [6.883, 8.896, 15.99], [7.777, 5.149, 23.394], [6.576, 8.761, 19.656], [7.967, 3.318, 19.328], [6.713, 1.604, 19.88], [9.181, 3.556, 17.606], [6.574, 5.193, 19.731], [4.047, 3.128, 17.87], [2.592, 6.882, 19.362], [5.317, 1.729, 17.289], [7.819, 6.892, 21.435], [2.526, 8.645, 23.385], [7.82, -0.107, 21.436], [-0.283, 1.648, 23.44], [-0.044, 8.578, 18.004], [9.501, 1.506, 15.713], [-0.057, 5.141, 18.117], [5.292, -0.1, 21.627], [2.566, 3.394, 21.429], [0.038, 3.397, 21.624], [3.819, 6.897, 23.014], [6.374, 6.964, 17.831], [6.407, 8.648, 21.92], [1.154, 1.648, 21.912], [6.705, 0.191, 17.696], [4.965, 1.648, 23.44], [4.127, 8.353, 16.287], [6.512, 3.324, 17.972], [9.1, 5.118, 19.629], [3.819, -0.104, 23.012], [9.072, 3.397, 23.018], [7.885, 0.305, 15.924], [1.873, 1.629, 19.612], [0.041, 6.897, 21.626], [5.292, 6.899, 21.629], [2.635, 3.549, 19.202], [3.819, 3.397, 23.013], [4.966, 5.147, 23.441], [7.034, 5.04, 15.993], [5.475, 8.91, 17.81], [4.28, 0.205, 18.191], [6.406, 1.648, 21.919], [2.524, 1.646, 23.382], [2.526, 5.149, 23.384], [-0.281, 5.146, 23.439], [9.071, 6.896, 23.018], [9.21, 1.612, 19.36], [7.83, 6.889, 19.398], [2.568, 6.893, 21.427], [6.894, 2.087, 15.845], [9.136, 8.656, 19.577], [7.816, 3.396, 21.436], [6.406, 5.148, 21.921], [4.966, 8.65, 23.44], [2.642, -0.283, 19.244], [9.15, -0.371, 17.527], [7.943, 9.355, 12.605], [5.794, 2.112, 13.841], [0.525, 7.146, 11.609], [0.343, 1.386, 12.232], [0.136, 1.613, 17.652], [7.129, 0.28, 14.048], [10.035, 9.488, 13.147], [8.675, 3.607, 15.365], [1.28, 3.599, 17.784], [6.406, 7.65, 11.992], [-0.287, 5.419, 15.921], [2.543, 9.157, 8.955], [0.265, 6.552, 13.645], [4.666, 6.277, 12.138], [4.335, 5.665, 16.235], [4.839, 0.508, 12.557], [7.92, 6.996, 16.008], [3.96, 9.794, 14.381], [9.078, 6.848, 17.843], [2.065, 6.822, 15.492]]}, "notes_on_the_results": {"known_limit": "Where our DFT code holds a lanthanide's 4f shell in the core, it uses pslibrary's PAW files with an added f projector. That projector was set by agreement with VASP, so a repeat in VASP isn't wholly independent. "}, "run_times": ["melt and quench of 2 cells with the learned potential PET-MAD, 64 runs (164 atoms): 3,923 to 6,856 s each on 4 vCPUs (AMD EPYC).", "r²SCAN relaxation in VASP, 127 runs (164 atoms): 1,276 to 7,498 s each on 16 vCPUs (AMD EPYC, Intel Xeon).", "HSE06 single point in VASP, 4 runs (164 atoms): 1,474 to 2,266 s each on 16 vCPUs (AMD EPYC)."]}